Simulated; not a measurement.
{"formula": "Cu2MnSnS4", "space_group": "I-42m", "property": "infrared spectrum", "method": {"name": "r²SCAN, from the harmonic vibrations at Γ and the Born charges, with those charges from Berry phases, and with the electronic permittivity in PBEsol+U (U = 3.9 eV on Mn)", "program": "dft", "known_error": "In our tests of r²SCAN on 200 measured infrared and Raman lines of 41 crystals, half of the frequencies were within 1.6% and nine in ten within 7%, soft ones worst, but no intensity was compared with a measurement; none of those tests was on a magnet."}, "notes": ["By symmetry, the optical modes are 2A1 + 2B1, seen in Raman spectra alone; 4B2 + 6E, seen in both Raman and infrared spectra; and A2, seen in neither.", "Only a few kinds of bond are examined in naming a mode's motion, so it may also stretch others.", "The magnetic order has less symmetry than the atoms, and the modes are averaged over its domains, so any splitting that it causes is left out.", "The lines are at their harmonic, transverse frequencies. Stability away from Γ wasn't calculated. Intensities are areas, averaged over directions and for a mole of the formula as it's written. A relative one has the largest as 100, and is null where symmetry forbids the line. Brackets give the direction of the field that is absorbed. Only the main shares of the kinetic energy are given.", "The values leave out spin–orbit coupling.", "The remaining notes are on the crystal's structure and ground state.", "r²SCAN can choose the wrong magnetic order, or give one to a crystal that really has none."], "caution": "Some of these results are doubtful; see the notes after them.", "structure": {"cell": {"a": 5.485, "c": 10.806}, "sites": [["Cu", "4d", 0, 0.5, 0.25], ["Mn", "2a", 0, 0, 0], ["Sn", "2b", 0, 0, 0.5], ["S", "8i", 0.2482, 0.2482, 0.1349]], "relaxed_in": "r²SCAN", "starting_structure": "a calculated one from the Materials Project"}, "values": {"infrared_active_lines": 10, "strongest_line_cm-1": null}, "ground_state": {"method": "r²SCAN", "program": "dft", "energy_above_hull_meV_per_atom": 8, "magnetic_order": "antiferromagnetic"}, "notes_on_the_results": {"notes": ["HSE06 gave no electronic permittivity. The response to a field didn't converge with the k-points of our usual mesh, and no finer one was run. So PBEsol stood in for HSE06, with a U of 3.9 eV on Mn. In our tests PBEsol+U's value was 8 to 34% above HSE06's in seven magnets, and 81% in one with a narrow gap, so it doesn't compare well with another crystal's in HSE06. In PBEsol+U the least direct gap is only 0.24 eV, under our limit of 0.3 eV, below which the response to a field may not be converged. The response to a field didn't converge with the k-points. The DFT code puts the error of ε∞ at 0.85. So the spectrum's numbers are only as calculated, and none but the number of lines counts as a value.", "The second strongest line, at 330 cm⁻¹, is 99% as strong as the strongest, so a small error could make them change places.", "The Born charges, as means over directions and each element's atoms, are 0.77 for Cu, 1.99 for Mn, 3.19 for Sn and −1.68 for S. A line's dipole needn't follow from the mean Born charges, since their principal values run from −2.46 to −1.05 for S.", "The remaining notes are on the crystal's structure and ground state.", "Without a U, the gap in r²SCAN of a compound with moments on an open d shell can be several times too narrow."]}, "run_times": {"this_property": ["r²SCAN finite-difference Γ-point phonons with their ground state (16 atoms, 120 k-points, spin-polarised): 27 min on 16 vCPUs (AMD EPYC).", "r²SCAN single point with Berry-phase polarisation, 25 runs (16 atoms, 7×7×7 k-mesh, spin-polarised): 4.5 to 8.6 min each on 16 vCPUs (AMD EPYC), summing to 3.0 h.", "HSE06 single point (16 atoms, 30 k-points, spin-polarised): 55 s on 16 vCPUs (AMD EPYC).", "HSE06 DFPT permittivity and Born charges with their ground state (16 atoms, 30 k-points, spin-polarised): 30 min on 32 vCPUs (AMD EPYC).", "PBEsol+U single point, 4 runs (16 atoms, spin-polarised): from 9 s (30 k-points) to 12 s (25 k-points, light settings) on 4 vCPUs (AMD EPYC), summing to 42 s.", "PBEsol+U single point (16 atoms, 120 k-points, spin-polarised): 11 s on 16 vCPUs (AMD EPYC).", "PBEsol+U search for the lowest filling of the orbitals, 2 runs (16 atoms, 15 k-points, spin-polarised, light settings): 11 to 17 s each on 4 vCPUs (AMD EPYC).", "PBEsol+U single point with band energies, 4 runs (16 atoms, 120 k-points, spin-polarised): from 10 s (bands at 1 k-point) to 46 s (bands at 141 k-points) on 16 vCPUs (AMD EPYC), summing to 83 s.", "PBEsol+U DFPT permittivity and Born charges with their ground state, 2 runs (16 atoms, spin-polarised): 20 min (120 k-points, 672-point k-mesh for the field's response in a reduced basis) and 2.1 h (480 k-points) on 32 vCPUs (Intel Xeon).", "Together these used 149 vCPU-hours."]}}